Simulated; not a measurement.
{"property": "formation energy and charge levels of a defect in a 2D semiconductor or insulator", "host": "monolayer GaTe (GaSe type)", "formula": "GaTe", "defect": "Br on a site of Te", "symbol": "Br_Te", "series": ["Atoms on a site of Te, in monolayer GaTe, with what is put in changing", "Monolayers with Br on the site of an anion, with the host changing"], "method": "Plane-wave PAW DFT in our DFT code, on a free-standing monolayer that repeats only in its plane, with no symmetry and no vibrations. r²SCAN+rVV10 made 73 rough relaxations in a cell of 36 sites at one k-point, from different sites, remade bonds, random moves and net spins, and from the lowest neutral shapes among 120 relaxations in the learned potential PET-MAD and in another. r²SCAN+rVV10 relaxed the lowest few at each charge in the main cell of 144 sites at Γ, and HSE06, which has no dispersion here, relaxed the lowest few of those, and each charge's shape at the next. r²SCAN+rVV10 also tried HSE06's lowest. rev-vdW-DF2 relaxed only r²SCAN+rVV10's lowest, or failing that HSE06's. Each of these three functionals has its own lattice, which is held. Forces were brought under 0.025 eV/Å. The charges from −2 to +2 were tried. The screened hybrid is a single point on HSE06's structure. It is r²SCAN with a share of exact exchange that follows the sheet's calculated screening, from 11% at short range to 100% at long range. Spin–orbit coupling is only in the values that name it, which are single points with any moment along the normal. Each listed charge's lowest state in the main cell was tested by our DFT code's search for lower electronic states. A charged cell is corrected to a lone defect by our own form of the dielectric-slab correction (after Komsa and others, Phys. Rev. X 4, 031044), with r²SCAN+rVV10's static polarisabilities and the far atoms' potentials.", "lab_check_and_known_error": "This kind missed its lab check for levels, sites and ionisation energies, and passed it for the type of doping. The levels were measured by tunnelling in Mo and W dichalcogenides on substrates, while these sheets are free, and are themselves uncertain by 0.1 to 0.35 eV. With spin–orbit shifts added, HSE06's one-electron levels missed 21 measured depths by 0.30 eV on average (14% of the gap, against a mark of 10%), mostly by being shallower, and ordered 87% of clearly different pairs rightly. Its charge transition levels missed 12 by 0.29 eV (15%), the screened hybrid's by 0.27 (14%), and both ordered only 55% rightly. HSE06 had the measured type of doping in 24 of 26 cases, and the site, shape or spin in 10 of 14, some of them measured on thicker crystals, and two hosts' ionisation energies missed by 3% on average. Before doubtful measurements were set aside those were 25 of 29, 10 of 15 and, for three hosts, 6%. No formation energy was checked against a measurement. In r²SCAN+rVV10, and mostly in Mo and W dichalcogenides, a cell about twice as large moved formation energies and levels by 0.02 eV on average (under 1% of the mean energy or gap), though a shallow carrier's can move by 0.2. In that functional VASP repeated 49 formation energies to 0.02 eV on average (0.7% of their mean size), and 99 levels to under 0.01 eV (0.3% of the gap). In 59 cases from across this kind, a search with three times the starts found an HSE06 state that was over 0.1 eV lower (4% of a typical gap) at 10 of 195 charges, by up to 0.85 eV, though at none in a Mo or W dichalcogenide.", "definitions": "A defect counts as named while its guests stay near their sites and no other atom leaves its own by most of a bond. Other defects of the same atoms, such as swaps, weren't searched in full. Charge transition levels are thermodynamic, between the lowest shapes and spins found at each charge, and include the weakly screened energy of charging a sheet in vacuum. Of the band gaps, only the screened hybrid's and G₀W₀'s have that energy too, so a level just beyond another method's edge (a negative depth) can be inside a free sheet's gap. The screened hybrid's depths can be a few tenths of an eV too large, as its gap is mostly wider than G₀W₀'s and lacks spin–orbit coupling. A substrate or a dielectric would narrow the gap, and make donors and acceptors shallower. A carrier spreads over the cell if its mean weight on the outer half of the atoms is over 60% of that on all. A charge that is only such a carrier isn't counted, and a method that doesn't hold a charge has no value for its levels. A defect that is positive at mid-gap acts as a donor, and one that is negative as an acceptor, while a neutral one may still be a deep trap. There two charges are given where a level lies within 0.1 eV, and a neutral defect's spread carrier counts as given up. The screening length is 2π times the in-plane polarisability. One-electron levels are Kohn–Sham eigenvalues above that method's valence band, aligned by the far atoms with no charge correction. They're among the ten bands on either side of the last filled one, less those that spread over the cell. Without spin or spin–orbit coupling each holds two electrons. HSE06's solid reservoirs have r²SCAN+rVV10's cells, which are scaled to its own minimum unless they hold layers, chains or molecules. In a limit that is rich in one of the host's elements, the monolayer sets the other's, and no further compound is considered. A method in which the monolayer is unstable against its elements has no such limits. Heights count from the bent sheet, and nearest atoms are in Å from the defect's middle, with z along the normal. Moments are Hirshfeld's. A small v is a vacancy.", "notes": ["At the charge +2, r²SCAN+rVV10 didn't hold a further hole at the defect.", "In r²SCAN+rVV10 the level to the charge -2 lies well inside the conduction band, and isn't listed."], "host_values": {"lattice_constants_Å": {"HSE06": [4.091], "r²SCAN+rVV10": [4.064], "rev-vdW-DF2": [4.107]}, "bonds_in_HSE06_Å": {"Ga–Ga": [2.45], "Ga–Te": [2.67]}, "band_gap_eV": {"HSE06": 2.17, "screened hybrid": 2.83, "r²SCAN+rVV10": 1.85, "rev-vdW-DF2": 1.45, "r²SCAN+rVV10 with spin–orbit coupling": 1.71, "G₀W₀ from r²SCAN, on HSE06's structure": 2.87}, "valence_band_from_the_vacuum_eV": {"HSE06": -5.73, "screened hybrid": -6.09, "r²SCAN+rVV10": -5.54, "rev-vdW-DF2": -5.5, "r²SCAN+rVV10 with spin–orbit coupling": -5.41}, "static_screening_length_in_r²SCAN+rVV10_Å": 44.5, "carriers_trapped_by_the_perfect_sheet": {"about": "In the same cells and methods, the sheet with no defect was searched for a pair of holes or of electrons that traps itself, from joined atoms and broken bonds, and in HSE06 for a single carrier, from a few distortions. A positive depth means that they are lower trapped than in the band, and a negative one that the state is metastable. No barrier to trapping was calculated, and none of this was checked against a measurement.", "states": [{"carriers": "a hole", "structure_in_HSE06": "No bond is made or broken. The largest moment is 0.07 μB, on Te.", "transition": "(+1/0)", "above_the_valence_band_eV": {"HSE06": -0.29, "screened hybrid": 0.07}}]}, "formation_energy_eV_per_formula_unit": {"HSE06": -0.93, "r²SCAN+rVV10": -0.72, "rev-vdW-DF2": -0.58}}, "formation_energy_when_neutral_eV": {"from solid Br (Cmce) and solid Te (P3_121)": {"HSE06": 0.83, "r²SCAN+rVV10": 0.77, "rev-vdW-DF2": 0.61}, "on the two limits": "They are lower bounds, since a guest's own compounds with the host's elements may form first, which can raise them by several eV.", "Ga-rich, with Br from solid Br (Cmce)": {"HSE06": -0.11, "r²SCAN+rVV10": 0.06, "rev-vdW-DF2": 0.03}, "Te-rich, with Br from solid Br (Cmce)": {"HSE06": 0.83, "r²SCAN+rVV10": 0.77, "rev-vdW-DF2": 0.61}}, "charge_with_the_Fermi_level_at_mid_gap": {"HSE06": "+1", "screened hybrid": "+1", "r²SCAN+rVV10": "+1", "rev-vdW-DF2": "+1"}, "charges_stable_within_the_gap": {"HSE06": [1, 0, -1], "screened hybrid": [1, 0, -1]}, "charge_transition_levels": [{"transition": "(+1/0)", "from_the_vacuum_eV": {"HSE06": -4.25, "screened hybrid": -4.3, "r²SCAN+rVV10": -4.28, "rev-vdW-DF2": -4.38, "r²SCAN+rVV10 with spin–orbit coupling": -4.27}, "above_the_valence_band_eV": {"HSE06": 1.48, "screened hybrid": 1.79, "r²SCAN+rVV10": 1.26, "rev-vdW-DF2": 1.11, "r²SCAN+rVV10 with spin–orbit coupling": 1.13}, "below_the_conduction_band_eV": {"HSE06": 0.69, "screened hybrid": 1.04, "r²SCAN+rVV10": 0.59, "rev-vdW-DF2": 0.34, "r²SCAN+rVV10 with spin–orbit coupling": 0.58}}, {"transition": "(0/-1)", "from_the_vacuum_eV": {"HSE06": -3.97, "screened hybrid": -3.96, "r²SCAN+rVV10": -3.96, "rev-vdW-DF2": -4.25, "r²SCAN+rVV10 with spin–orbit coupling": -3.96}, "above_the_valence_band_eV": {"HSE06": 1.76, "screened hybrid": 2.13, "r²SCAN+rVV10": 1.58, "rev-vdW-DF2": 1.25, "r²SCAN+rVV10 with spin–orbit coupling": 1.45}, "below_the_conduction_band_eV": {"HSE06": 0.42, "screened hybrid": 0.71, "r²SCAN+rVV10": 0.27, "rev-vdW-DF2": 0.2, "r²SCAN+rVV10 with spin–orbit coupling": 0.26}}], "agreement_of_the_methods": "HSE06, r²SCAN+rVV10 and rev-vdW-DF2 agree on the sign of the formation energy from the elements, and span 0.22 eV, or 27% of the largest. HSE06, screened hybrid, r²SCAN+rVV10 and rev-vdW-DF2 agree on its charge at mid-gap. From the vacuum, the 4 functionals' (+1/0) levels span 0.13 eV, or 6% of HSE06's gap. From the vacuum, the 4 functionals' (0/-1) levels span 0.29 eV, or 13% of HSE06's gap.", "states": [{"charge": 1, "method": "HSE06", "net_spin_μB": 0, "structure": "One Br lies 0.38 Å inwards from a site of Te, with 3 Ga at 2.71 (×2) and 2.73 Å.", "Bader_charges_e": ["Br -0.58"], "one_electron_levels_in_the_gap_eV": {"HSE06": ["2.01: empty, 51% on Ga, 44% on Te, 5% on Br"], "r²SCAN+rVV10 with spin–orbit coupling": ["1.56 (×2): empty"]}, "charge_correction_eV": 0.65, "nearest_atoms": ["Br 0.00 0.00 2.03", "Ga 0.00 -2.54 1.09", "Ga 2.21 1.28 1.09", "Ga -2.21 1.28 1.09", "Te 2.04 -3.51 2.46", "Te 2.02 3.53 2.46", "Te -2.04 -3.51 2.46", "Te -2.03 3.53 2.46", "Te 4.06 -0.01 2.46", "Te -4.07 -0.01 2.46", "Ga 0.00 -2.38 -1.36", "Ga 2.06 1.19 -1.36", "Ga -2.06 1.19 -1.36"]}, {"charge": 0, "method": "HSE06", "net_spin_μB": 1, "structure": "One Ga lies 0.37 Å inwards and 1.08 Å sideways from a site of Ga, with 1 Ga at 2.44 Å and 2 Te at 2.67 Å. One Br lies 0.33 Å inwards and 0.16 Å sideways from a site of Te, with 2 Ga at 2.56 Å. Those two sites are 2.67 Å apart.", "largest_moments_μB": ["Ga 0.30", "Ga 0.11", "Te 0.08", "Te 0.06", "Te 0.06"], "Bader_charges_e": ["Ga +0.36", "Br -0.58"], "one_electron_levels_in_the_gap_eV": {"HSE06": ["1.08: up, filled, 60% on Ga, 38% on Te", "1.95: down, empty, 56% on Ga, 42% on Te"], "r²SCAN+rVV10 with spin–orbit coupling": ["0.86: filled", "1.51: empty"]}, "nearest_atoms": ["Ga 0.00 -1.80 0.83", "Br 0.00 1.80 2.10", "Ga 0.00 -0.76 -1.37", "Ga 2.10 2.91 1.13", "Ga -2.10 2.91 1.13", "Te 2.07 -1.91 2.53", "Te -2.07 -1.91 2.53", "Ga 2.06 -4.26 1.26", "Ga -2.06 -4.26 1.26", "Ga 2.01 -4.22 -1.20", "Ga -2.01 -4.22 -1.20", "Te 2.03 5.19 2.46", "Te -2.03 5.19 2.46", "Te 0.00 -5.45 2.49", "Te 2.08 -1.94 -2.60", "Te -2.08 -1.94 -2.60", "Te 4.03 1.63 2.44", "Te -4.03 1.63 2.44", "Ga 4.05 -0.75 1.18", "Ga -4.05 -0.75 1.18", "Ga -2.04 2.83 -1.32", "Ga 2.04 2.83 -1.32"], "next_states_found": [{"higher_by_eV": {"HSE06": 0.18}, "net_spin_μB": 1, "structure": "One Br lies 0.42 Å inwards from a site of Te, with 3 Ga at 2.70 Å."}]}, {"charge": -1, "method": "HSE06", "net_spin_μB": 0, "structure": "One Ga lies 0.64 Å from the sheet's middle plane, with 1 Ga at 2.48 Å and 2 Te at 2.82 Å. One Br lies 0.31 Å inwards and 0.17 Å sideways from a site of Te, with 2 Ga at 2.55 Å. A site of Ga is empty, and around it Ga–Te is 4.49 Å, against 4.39 Å in the perfect sheet and Te–Te is 4.11 Å, against 4.09 Å in the perfect sheet. Those two sites are 2.68 Å apart.", "Bader_charges_e": ["Ga +0.28", "Br -0.57"], "one_electron_levels_in_the_gap_eV": {"HSE06": ["0.03: filled, 63% on Te, 37% on Ga", "0.09: filled, 67% on Te, 33% on Ga", "1.00: filled, 56% on Ga, 42% on Te"], "r²SCAN+rVV10 with spin–orbit coupling": ["0.07 (×2): filled", "0.82 (×2): filled"]}, "charge_correction_eV": 0.66, "nearest_atoms": ["Ga 0.00 -1.84 0.64", "Br 0.00 2.19 2.09", "Ga 0.00 -0.21 -1.23", "Ga 2.07 3.26 1.07", "Ga -2.08 3.26 1.07", "Te -2.06 -1.53 2.54", "Te 2.06 -1.53 2.54", "Ga -2.10 -3.88 1.31", "Ga 2.10 -3.88 1.32", "Ga 1.96 -3.78 -1.14", "Ga -1.96 -3.78 -1.14", "Te 0.00 -5.08 2.51", "Te 2.05 -1.54 -2.59", "Te -2.05 -1.54 -2.59", "Te -2.03 5.56 2.41", "Te 2.03 5.56 2.41", "Te 4.01 2.00 2.40", "Te -4.01 2.00 2.40", "Ga 4.01 -0.41 1.19", "Ga -4.01 -0.41 1.19"]}], "lowest_neutral_shapes_of_the_search": [{"method": "r²SCAN+rVV10, roughly, in the small cell", "above_the_lowest_eV": 0.0, "net_spin_μB": 1, "structure": "One Ga lies 0.36 Å inwards and 1.09 Å sideways from a site of Ga, with 1 Ga at 2.42 Å and 2 Te at 2.67 Å. One Br lies 0.39 Å inwards from a site of Te, with 2 Ga at 2.58 Å. Those two sites are 2.66 Å apart."}, {"method": "r²SCAN+rVV10, roughly, in the small cell", "above_the_lowest_eV": 0.01, "net_spin_μB": 1, "structure": "One Br lies 0.28 Å inwards and 0.08 Å sideways from a site of Te, with 3 Ga at 2.68 and 2.71 (×2) Å."}, {"method": "r²SCAN+rVV10, roughly, in the small cell", "above_the_lowest_eV": 0.04, "net_spin_μB": 1, "structure": "One Br lies 0.11 Å inwards and 0.28 Å sideways from a site of Te, with 2 Ga at 2.62 Å. From it, that site's other neighbours are 1 Ga at 2.95 Å."}], "run_times": ["r²SCAN+rVV10 single point in our DFT code (36 atoms): 15 s on 4 vCPUs (AMD EPYC).", "r²SCAN+rVV10 rough relaxations of the search, up to eight in turn, in our DFT code, 17 runs (36 atoms): 30 to 6,843 s each on 4 vCPUs (AMD EPYC, Intel Xeon).", "relaxations with a learned potential, and not DFT (36 atoms): 9 s on one shared H100.", "relaxations with the learned potential PET-MAD, and not DFT (36 atoms): 51 s on 16 vCPUs (Intel Xeon).", "r²SCAN+rVV10 single point in our DFT code, 5 runs (144 atoms): 59 to 147 s each on 16 vCPUs (AMD EPYC).", "r²SCAN+rVV10 relaxation in our DFT code, 7 runs (144 atoms): 93 to 633 s each on 16 vCPUs (AMD EPYC, Intel Xeon).", "r²SCAN+rVV10 relaxation in our DFT code, in which at least one calculation stopped for want of memory, 2 runs (144 atoms): 183 to 300 s each on 16 vCPUs (AMD EPYC).", "r²SCAN+rVV10 relaxation in our DFT code (144 atoms): 23 s on one H200.", "HSE06 single point in our DFT code (144 atoms): 19 s on one H200.", "HSE06 relaxation in our DFT code, 8 runs (144 atoms): 18 to 29 s each on one H200.", "r²SCAN+rVV10 relaxation in our DFT code (144 atoms): 18 s on one H100.", "HSE06 relaxation in our DFT code (144 atoms): 22 s on one H100.", "HSE06 search for a lower electronic state in our DFT code, 3 runs (144 atoms): 44 to 62 s each on one H200.", "r²SCAN+rVV10 search for a lower electronic state in our DFT code, 3 runs (144 atoms): 173 to 410 s each on 16 vCPUs (AMD EPYC).", "screened hybrid single point in our DFT code (144 atoms): 62 s on one H200.", "screened hybrid single point with a search for a lower electronic state in our DFT code, 3 runs (144 atoms): 67 to 161 s each on one H200.", "rev-vdW-DF2 single point in our DFT code (144 atoms): 58 s on 16 vCPUs (AMD EPYC).", "rev-vdW-DF2 relaxation with a search for a lower electronic state in our DFT code, 3 runs (144 atoms): 98 to 249 s each on 16 vCPUs (AMD EPYC).", "r²SCAN+rVV10 spin–orbit single point in our DFT code (144 atoms): 23 s on one H200.", "r²SCAN+rVV10 spin–orbit single point with a search for a lower electronic state in our DFT code, 3 runs (144 atoms): 17 to 55 s each on one H200."]}